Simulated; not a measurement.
{"formula": "CaAu2SiTe4", "space_group": "I222", "property": "band gap", "method": {"name": "HSE06, without phonons or spin–orbit coupling, but for the values that name the coupling", "program": "dft", "known_error": "In our tests on 150 semiconductors to which it gave 1 to 4 eV, HSE06 missed the measured gap by 0.3 eV on average, and was up to about 1 eV too narrow in ionic ones."}, "notes": ["The change that spin–orbit coupling makes to the gap is from HSE06 made self-consistent with it.", "Coordinates of k are in the reciprocal axes of the conventional cell."], "structure": {"cell": {"a": 7.111, "b": 7.618, "c": 9.038}, "sites": [["Ca", "2a", 0, 0, 0], ["Au", "4h", 0.5, 0.3025, 0], ["Si", "2d", 0, 0.5, 0], ["Te", "8k", 0.2022, 0.31, 0.1677]], "relaxed_in": "r²SCAN+rVV10", "starting_structure": "a calculated one from the Alexandria database"}, "values": {"band_gap_eV": 1.04, "gap_type": "direct", "valence_top_at": "zone-boundary point k = (0, 0, 1)", "conduction_bottom_at": "zone-boundary point k = (0, 0, 1)", "least_direct_gap_eV": 1.04, "band_gap_with_spin_orbit_eV": 1.01, "gap_type_with_spin_orbit": "indirect, but nearly direct", "least_direct_gap_with_spin_orbit_eV": 1.02}, "ground_state": {"method": "r²SCAN+rVV10", "program": "dft", "energy_above_hull_meV_per_atom": 96, "band_gap_eV": 0.72, "band_gap_with_spin_orbit_eV": 0.7, "magnetic_order": "none"}, "run_times": {"this_property": ["HSE06 single point (8 atoms, 4×4×4 k-mesh): 18 s on 16 vCPUs (AMD EPYC).", "HSE06 single point with band energies (8 atoms, 16 k-points, bands at 1 k-point): 16 s on 16 vCPUs (AMD EPYC).", "HSE06+SOC single point with band energies (8 atoms, 16 k-points, bands at 1 k-point): 2.2 min on 16 vCPUs (AMD EPYC).", "Together these used 45 vCPU-minutes."]}}